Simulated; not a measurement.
{"formula": "CaGaGe", "space_group": "C2/m", "property": "electric field gradients and quadrupole couplings", "method": {"name": "r²SCAN", "program": "dft", "known_error": "In our tests on 74 crystals, 83 quadrupole couplings of various elements lay typically 10% from the measured ones, and within 25% four times in five, though small ones can be far off."}, "notes": ["The gradients are for atoms at rest. Vzz is the tensor's principal value of largest size. A coupling is the size of eQVzz/h, for the isotope's tabulated quadrupole moment Q (Stone, IAEA, INDC(NDS)-0833, 2021)."], "caution": "Some of these results are doubtful; see the notes after them.", "structure": {"cell": {"a": 10.782, "b": 4.136, "c": 7.156, "beta": 125.83}, "sites": [["Ca", "4i", 0.0569, 0, 0.3162], ["Ga", "4i", 0.3482, 0, 0.9344], ["Ge", "4i", 0.3167, 0, 0.2773]], "relaxed_in": "r²SCAN", "starting_structure": "a calculated one from the Alexandria database"}, "values": {"sites": {"Ca": {"Vzz_1e21_V_per_m2": 0.53, "asymmetry": 0.73, "isotope": "43Ca", "quadrupole_coupling_size_MHz": 0.527, "highest_NQR_line_MHz": 0.106}, "Ga": {"Vzz_1e21_V_per_m2": -3.85, "asymmetry": 0.71, "Vzz_axis": "along b", "isotope": "69Ga", "quadrupole_coupling_size_MHz": 15.9, "highest_NQR_line_MHz": 8.6}, "Ge": {"Vzz_1e21_V_per_m2": 4.63, "asymmetry": 0.47, "isotope": "73Ge", "quadrupole_coupling_size_MHz": 21.9, "highest_NQR_line_MHz": 3.59}}}, "ground_state": {"method": "r²SCAN", "program": "dft", "energy_above_hull_meV_per_atom": 75, "magnetic_order": "none"}, "notes_on_the_results": {"notes": ["By Löwdin's projections, Ga's p orbital along the axis of Vzz holds 0.73 electrons, and the two across it 0.70 each on average. These counts move charge from anions to cations, so they compare only between sites with like neighbours, and to about 0.03 electron. In our tests an imbalance of under 0.2 electron followed the gradient poorly.", "At Ca and Ge, a coarser mesh of k-points may change the gradient by up to a quarter, or by 0.04 × 10²¹ V/m² where it is small.", "The remaining notes are on the crystal's structure and ground state.", "The crystal lies 75 meV per atom above another structure of this formula, a measured one (COD 1539877) in space group P6_3/mmc."]}, "run_times": {"this_property": ["r²SCAN single point with electric field gradients, 2 runs (6 atoms): 15 s (3,200 k-points) and 17 s (1,536 k-points) on 16 vCPUs.", "r²SCAN single point (6 atoms, 672 k-points): 25 s on 4 vCPUs (Intel Xeon).", "Together these used 10 vCPU-minutes."]}}